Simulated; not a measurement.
{"formula": "InAlAs2", "space_group": "R3m", "property": "point defect", "of": {"defect": "As on Al's site"}, "method": {"name": "HSE06 supercell at one k-point, with the atoms held where r²SCAN+rVV10 left them after a search in PBEsol, and corrected for its size", "program": "VASP 6.6.1, with our DFT code for the band gap and the permittivities, and pydefect 0.10.1 for the correction", "known_error": "This sort of defect wasn't checked systematically, but donors' levels deeper than 0.1 eV were 0.3 eV from measured ones on average, and anion vacancies' 0.5 eV."}, "notes": ["Charges from +2 to −4 were calculated, in a supercell of 48 atoms whose images lie 11.0 Å apart. There, at one mean-value k-point, away from Γ, VASP relaxed 28 defect structures with PBEsol, and then, with r²SCAN+rVV10, the best at each charge that the defect held. A relaxation stops, often at its first step in the second functional, once it is predicted to gain under 4 meV more in the first or 8 meV in the second, and that gain is counted. One that runs out of steps may have up to 50 meV left. The size correction (after Kumagai and Oba) uses a static permittivity of 12.2.", "Only the nearest neighbours are listed, so longer bonds may be left out."], "caution": "Some of these results are doubtful; see the notes after them.", "structure": {"cell": {"a": 4.149, "c": 20.368}, "sites": [["In", "3a", 0, 0, 0], ["Al", "3a", 0, 0, 0.4989], ["As", "3a", 0, 0, 0.1293], ["As", "3a", 0, 0, 0.6186]], "relaxed_in": "r²SCAN+rVV10", "starting_structure": "a guess, made by putting other elements into another crystal's structure, and relaxing or resizing it with learned potentials"}, "values": {"host_band_gap_eV": 1.38, "stable_charges": [2, 1, 0], "transition_levels": [{"charges": "+2/+1", "above_valence_band_eV": 0.21, "below_conduction_band_eV": 1.17}, {"charges": "+1/0", "above_valence_band_eV": 0.59, "below_conduction_band_eV": 0.8}]}, "ground_state": {"method": "r²SCAN+rVV10", "program": "our DFT code", "energy_above_hull_meV_per_atom": 25, "magnetic_order": "none"}, "notes_on_the_results": {"notes": ["VASP then ran HSE06 on five of the defect's structures and on the perfect cell, with the atoms held. Those are the states that were stable in r²SCAN or might become so, and the hybrid hasn't tested any other charge. The valence-band top is the perfect cell's highest level, moved by r²SCAN's step from its k-point to the true top, and the gap of 1.4 eV is HSE06's by our DFT code.", "As the Fermi level rises through the gap, the defect's charge goes from +2 to +1, then 0. (+2/+1) lies 0.21 eV above the valence-band top and 1.17 eV below the conduction-band bottom. (+1/0) lies 0.59 eV above the valence-band top and 0.80 eV below the conduction-band bottom. No negative state was found to be stable in the gap (though the crossing (0/−1) lies only 0.35 eV inside the conduction band).", "Counting from the valence-band top, the study from r²SCAN+rVV10's energies, in the same gap, has (+2/+1) at 0.08 eV; (+1/0) at 0.50 eV.", "At a charge of +2, it has 4 As at 2.44 to 2.54 Å, where Al had 4 As at 2.44 to 2.51 Å. At a charge of +1, with one unpaired electron and 64% of the atoms' spin on three As, it has 4 As at 2.47 to 2.64 Å, where Al had 4 As at 2.44 to 2.51 Å. At a charge of 0, it has 4 As at 2.50 to 2.73 Å, where Al had 4 As at 2.44 to 2.51 Å.", "That near the valence-band top, and at so high a charge, (+2/+1) may not lie in the gap at all, given the error of the correction for the cell's size.", "The remaining notes are on the crystal's structure and ground state.", "The crystal lies 25 meV per atom above another structure of this formula, one from Alexandria in space group I-42d.", "At its size, the gap in r²SCAN+rVV10 is typically 20 to 40% too narrow, by our tests, and can be under half the real one."]}, "run_times": {"this_property": ["Our DFT code, r²SCAN single point, 2 runs (4 atoms): 5 s (108 k-points) and 5 s (392 k-points) on 4 vCPUs (AMD EPYC).", "Our DFT code, r²SCAN single point with band energies, 3 runs (4 atoms): from 5 s (108 k-points, bands at 68 k-points) to 6 s (196 k-points, bands at 4 k-points) on 4 vCPUs (AMD EPYC), summing to 17 s.", "Our DFT code, HSE06 single point with band energies (4 atoms, 196 k-points, bands at 1 k-point): 26 s on 16 vCPUs (AMD EPYC).", "Our DFT code, r²SCAN DFPT Γ-point phonons, permittivity and Born charges with their ground state (4 atoms, 256 k-points, 1,372-point k-mesh for the density and further k-points of its own for the field's response): 38 s on 16 vCPUs (AMD EPYC).", "pydefect, finite-size charge corrections, 33 runs: 2 to 4 s each on 4 vCPUs (Intel Xeon), summing to 71 s.", "Its runs, timed or not, include those on the perfect crystal, and the semilocal search for the defect's structures."]}}